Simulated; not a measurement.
{"formula": "Sr2Ni2Zn3", "space_group": "C2/m", "property": "plasma frequency and Fermi velocity", "method": {"name": "r²SCAN", "program": "The DFT code and BoltzTraP2 26.3.1", "known_error": "In our tests on 28 metals, its plasma frequencies missed the measured ones by 13% in the median and were mostly too high, most of all in the magnets Fe and FeSn, at 1.7 and 2.6 times the measured."}, "notes": ["BoltzTraP2 interpolated the bands from 1214 irreducible k-points. The sums over the Fermi surface are at 300 K, without spin–orbit coupling. The plasma frequency is Drude's, unscreened. All electrons are taken to have one mean free path λ, which isn't calculated. Correlations that make electrons heavier are left out."], "values": {"plasma_frequency_eV": 3.98, "rms_fermi_velocity_1e5_m_per_s": 4.91, "resistivity_times_mean_free_path_1e-16_ohm_m2": 16.1, "lowest_plasma_frequency_eV": 2.98, "highest_plasma_frequency_eV": 4.48, "resistivity_times_mean_free_path_along_best_axis_1e-16_ohm_m2": 13.4, "resistivity_times_mean_free_path_along_worst_axis_1e-16_ohm_m2": 26.1}, "structure": {"cell": {"a": 10.873, "b": 4.03, "c": 7.344, "beta": 119.86}, "sites": [["Sr", "4i", 0.3662, 0, 0.2369], ["Ni", "4i", 0.3789, 0, 0.8045], ["Zn", "2a", 0, 0, 0], ["Zn", "4i", 0.1637, 0, 0.4266]], "relaxed_in": "r²SCAN", "starting_structure": "a calculated one from the Alexandria database"}, "ground_state": {"method": "r²SCAN", "program": "dft", "energy_above_hull_meV_per_atom": 30, "magnetic_order": "none"}, "notes_on_the_results": {"notes": ["The plasma frequency is 4.48 eV along b, 4.30 at 21° from the normal to the ab plane and 2.98 at 3° from [10−1], with a root mean square of 3.98. On their own k-mesh, these sums have 0.50 states per eV and atom at the Fermi level.", "The resistivity times λ is 13.4 × 10⁻¹⁶ Ω m² at 23° from the normal to the ab plane, 13.7 along b and 26.1 along [10−1], with a harmonic mean of 16.1."]}, "run_times": {"this_property": ["r²SCAN single point with band energies, 5 runs (7 atoms, 360 k-points): from 8 s (bands at 164 k-points) to 19 s (bands at 1,214 k-points) on 16 vCPUs (AMD EPYC), summing to 69 s.", "BoltzTraP2, band interpolation and Boltzmann transport, 3 runs (7 atoms, 5 bands): from 6 s (164 irreducible k-points) to 8 s (1,214 irreducible k-points) on 4 vCPUs (AMD EPYC), summing to 20 s.", "Together these used 20 vCPU-minutes."]}}